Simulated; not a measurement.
{"formula": "Bi3InS6", "space_group": "R3m", "property": "second-order optical susceptibility", "method": {"name": "r²SCAN perturbation theory to third order, for the electrons at low frequency with the ions held, on the structure from r²SCAN+rVV10", "program": "The DFT code, with our own scripts for the figures over directions", "known_error": "In our tests on CdTe, ZnGeP₂, GaAs and ZnO, whose gaps in r²SCAN are under 1.5 eV, the largest entries were 1.2, 1.2, 1.35 and 3.2 times those measured with infrared light (ZnO's by Zu et al., arXiv:2304.14532), and a smaller entry was far rougher."}, "notes": ["The response has local fields but no excitons, and keeps r²SCAN's own gap, which is about 1.3 eV on its k-mesh, though a mesh can miss the band edges.", "d is half of χ⁽²⁾, in Voigt's notation with x along a and z along c. Symmetry, and Kleinman's at low frequency, gives the entries that aren't listed, and all change sign in the inverted crystal.", "A powder's d is Kurtz and Perry's root mean square over orientations, which ignores phase matching. The largest d is a size, without its sign.", "If spin–orbit coupling, which this response leaves out, makes the real gap narrower than r²SCAN's is without it, the electrons' response is probably larger, and if it closes or inverts the gap these values don't hold.", "Where a cation has a lone pair, as Pb, Bi and Sn can, r²SCAN can greatly overstate the polar distortion, as it did in PbTiO₃ and Sn₂P₂S₆.", "The tests that give the known error had no compound of Bi.", "The remaining notes are on the crystal's structure and ground state.", "The ground state's two gaps alone don't show whether spin–orbit coupling has inverted the bands.", "Without spin–orbit coupling, the gap in r²SCAN+rVV10 of a compound of Pb, Bi or Po can be far wider than the real one, as it is in PbTe and Bi₂Te₃.", "With spin–orbit coupling a gap in r²SCAN+rVV10 is usually too narrow, unless the bands are inverted, so it needn't be nearer the real one than the gap without."], "caution": "The crystal's structure or ground state is in some doubt; see the notes after the results.", "values": {"powder_d_pm_per_V": 11.8, "largest_d_with_pump_and_harmonic_polarised_alike_pm_per_V": 17.1, "light_polarised_for_that_d": "at θ = 65° from z and φ = 30° from x", "d_pm_per_V": {"d22": -11.7, "d31": 7.57, "d33": 6.41}, "refractive_indices_for_light_polarised": {"across c": 3.456, "along c": 2.735}, "miller_ratio_pm_per_V": 0.014}, "structure": {"cell": {"a": 3.96, "c": 55.661}, "sites": [["Bi", "3a", 0, 0, 0], ["Bi", "3a", 0, 0, 0.1031], ["Bi", "3a", 0, 0, 0.5041], ["In", "3a", 0, 0, 0.6022], ["S", "3a", 0, 0, 0.197], ["S", "3a", 0, 0, 0.2993], ["S", "3a", 0, 0, 0.41], ["S", "3a", 0, 0, 0.6927], ["S", "3a", 0, 0, 0.8034], ["S", "3a", 0, 0, 0.915]], "relaxed_in": "r²SCAN+rVV10", "starting_structure": "a calculated one, made by putting other elements into a structure from the Materials Project or the Crystallography Open Database and relaxing it with the learned potential PET-OMat"}, "ground_state": {"method": "r²SCAN+rVV10", "program": "dft", "energy_above_hull_meV_per_atom": 42, "magnetic_order": "none"}, "notes_on_the_results": {"notes": ["Miller's ratio is the powder's d over the cube of the mean linear susceptibility. The run bounds its own numerical error at 0.03 pm/V in an entry of d.", "The remaining notes are on the crystal's structure and ground state.", "The crystal's relaxation moved far from the starting structure."]}, "run_times": {"this_property": ["r²SCAN DFPT Raman tensors and χ⁽²⁾ with their ground state (10 atoms, 49 k-points, 392-point k-mesh for the density and further k-points of its own for the field's response): 9.4 min on 16 vCPUs (AMD EPYC)."]}}